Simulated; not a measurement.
{"series": "Hf(CH3O)(MeCp)* → Hf(MeCp)* + CH3O* (MeCp is methylcyclopentadienyl, C6H7), on the clean faces of conductors", "what_changes": "the face", "about": "These values are gathered from the members' own records, and the series may have further members that aren't given here. A pair of members is compared in the methods that have both. The methods disagree on it if two put it in opposite orders, each by more than any stated margin, and it's otherwise too close to tell if one is within that margin. Signs are counted likewise. A percentage is null where the mean size is within the margin. Agreement between methods doesn't show that they're right.", "quantities": [{"quantity": "the reaction's energy, in eV", "methods_and_checks": ["Plane-wave PAW DFT. rev-vdW-DF2 made the structures and vibrations, from starts that learned potentials proposed, and r²SCAN+rVV10, optB88-vdW and RPBE are single points on those structures. optB88-vdW is close kin to rev-vdW-DF2, so their agreement shows little, and RPBE has no dispersion, so it binds large fragments too weakly. A star marks what is adsorbed. Each fragment is alone in its cell on a clean face, where a film that grows is crowded and rough. Energies are electronic, with no zero-point energy unless they say so. Against 9 binding energies of H, O and small molecules on Ru, Rh and Ir, derived from measurements, the mean absolute error was 0.33 eV (29% of the mean size) in rev-vdW-DF2, 0.49 (43%) in r²SCAN+rVV10, 0.33 (29%) in optB88-vdW and 0.29 (25%) in RPBE. In rev-vdW-DF2, all of them were too strong. RPBE's error is mostly that of NH₃ and two alkanes, which it binds too weakly or not at all. In rev-vdW-DF2, 7 differences between them of over 0.2 eV (0.61 on average) were 25% off, and 100% had the right sign. So rev-vdW-DF2 missed our pass mark (0.2 eV and 25%, with differences under 50% off and 85% right in sign). Trends between faces are barely tested. No measured case had a halogen, a precursor or a large ligand, or was on Mo or a compound. In all 26 whole reactions that were checked against tabulated enthalpies (of metal halides, carbonyls and RuO₄), all four methods put the way from the gaseous precursor to the film too far uphill, by a mean 1.6 to 1.9 eV a molecule (47% to 57% of the mean size). Their spread doesn't show this error, and how it's shared among the steps is unknown."], "members": [{"member": "HfN(100)", "rev-vdW-DF2": 1.1, "r²SCAN+rVV10": 0.97, "optB88-vdW": 1.05, "RPBE": 0.42}, {"member": "HfSi(210)", "rev-vdW-DF2": 1.05, "r²SCAN+rVV10": 1.22, "optB88-vdW": 1.05, "RPBE": 0.77}], "agreement": {"margin": 0.05, "all methods but RPBE": {"on_each_member's_sign": {"agree": 2, "disagree": 0}, "on_each_pair's_order": {"agree": 0, "disagree": 0, "too_close_to_tell": 1}}, "all methods": {"on_each_member's_sign": {"agree": 2, "disagree": 0}, "on_each_pair's_order": {"agree": 0, "disagree": 0, "too_close_to_tell": 1}}, "r²SCAN+rVV10 against rev-vdW-DF2": {"on_each_member's_sign": {"agree": 2, "disagree": 0}, "on_each_pair's_order": {"agree": 0, "disagree": 0, "too_close_to_tell": 1}, "mean_difference": 0.02, "mean_absolute_difference_as_percent_of_the_mean_size": 14.0, "mean_absolute_difference_in_changes_between_members_as_percent_of_their_mean_size": 600.0}, "optB88-vdW against rev-vdW-DF2": {"on_each_member's_sign": {"agree": 2, "disagree": 0}, "on_each_pair's_order": {"agree": 0, "disagree": 0, "too_close_to_tell": 1}, "mean_difference": -0.025, "mean_absolute_difference_as_percent_of_the_mean_size": 2.3, "mean_absolute_difference_in_changes_between_members_as_percent_of_their_mean_size": 100.0}, "RPBE against rev-vdW-DF2": {"on_each_member's_sign": {"agree": 2, "disagree": 0}, "on_each_pair's_order": {"agree": 0, "disagree": 0, "too_close_to_tell": 1}, "mean_difference": -0.48, "mean_absolute_difference_as_percent_of_the_mean_size": 44.7, "mean_absolute_difference_in_changes_between_members_as_percent_of_their_mean_size": 800.0}}}, {"quantity": "the barrier, as the rise from the reactants to the highest of them, the top and the products, in eV", "methods_and_checks": ["Plane-wave PAW DFT. rev-vdW-DF2 made the structures and vibrations, from starts that learned potentials proposed, and r²SCAN+rVV10, optB88-vdW and RPBE are single points on those structures. optB88-vdW is close kin to rev-vdW-DF2, so their agreement shows little, and RPBE has no dispersion, so it binds large fragments too weakly. A star marks what is adsorbed. Each fragment is alone in its cell on a clean face, where a film that grows is crowded and rough. Energies are electronic, with no zero-point energy unless they say so. Against 15 barriers of small molecules on Ru, Rh, Ir and NiAl, derived from measurements (three are those of functionals that match molecular beams, one of them RPBE), the mean absolute error was 0.41 eV (46% of the mean size) in rev-vdW-DF2, 0.50 (55%) in r²SCAN+rVV10, 0.35 (39%) in optB88-vdW and 0.16 (18%) in RPBE. On average rev-vdW-DF2 put the 7 from the gas 0.56 eV (77%) too low, the 5 splittings on the surface 0.29 eV (31%) too low and the 3 recombinations 0.28 eV (22%) too high. In rev-vdW-DF2, 29 differences between them of over 0.2 eV (0.87 on average) were 58% off, and 86% had the right sign. So rev-vdW-DF2 missed our pass mark (0.2 eV and 25%, with differences under 50% off and 85% right in sign). RPBE met it. Trends between faces are barely tested. No measured case had a halogen, a precursor or a large ligand, or was on Mo or a silicide. In all 26 whole reactions that were checked against tabulated enthalpies (of metal halides, carbonyls and RuO₄), all four methods put the way from the gaseous precursor to the film too far uphill, by a mean 1.6 to 1.9 eV a molecule (47% to 57% of the mean size). Their spread doesn't show this error, and how it's shared among the steps is unknown."], "members": [{"member": "HfN(100)", "rev-vdW-DF2": 1.7, "r²SCAN+rVV10": 1.66, "optB88-vdW": 1.65, "RPBE": 1.34}, {"member": "HfSi(210)", "rev-vdW-DF2": 1.7, "r²SCAN+rVV10": 1.9, "optB88-vdW": 1.68, "RPBE": 1.55}], "agreement": {"margin": 0.05, "all methods but RPBE": {"on_each_member's_sign": {"agree": 2, "disagree": 0}, "on_each_pair's_order": {"agree": 0, "disagree": 0, "too_close_to_tell": 1}}, "all methods": {"on_each_member's_sign": {"agree": 2, "disagree": 0}, "on_each_pair's_order": {"agree": 0, "disagree": 0, "too_close_to_tell": 1}}, "r²SCAN+rVV10 against rev-vdW-DF2": {"on_each_member's_sign": {"agree": 2, "disagree": 0}, "on_each_pair's_order": {"agree": 0, "disagree": 0, "too_close_to_tell": 1}, "mean_difference": 0.08, "mean_absolute_difference_as_percent_of_the_mean_size": 7.1, "mean_absolute_difference_in_changes_between_members_as_percent_of_their_mean_size": null}, "optB88-vdW against rev-vdW-DF2": {"on_each_member's_sign": {"agree": 2, "disagree": 0}, "on_each_pair's_order": {"agree": 0, "disagree": 0, "too_close_to_tell": 1}, "mean_difference": -0.035, "mean_absolute_difference_as_percent_of_the_mean_size": 2.1, "mean_absolute_difference_in_changes_between_members_as_percent_of_their_mean_size": null}, "RPBE against rev-vdW-DF2": {"on_each_member's_sign": {"agree": 2, "disagree": 0}, "on_each_pair's_order": {"agree": 0, "disagree": 0, "too_close_to_tell": 1}, "mean_difference": -0.255, "mean_absolute_difference_as_percent_of_the_mean_size": 15.0, "mean_absolute_difference_in_changes_between_members_as_percent_of_their_mean_size": null}}}]}